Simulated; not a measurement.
{"formula": "RbCdScSe3", "space_group": "P2_1/m", "property": "effective masses", "method": {"name": "r²SCAN+rVV10 without spin–orbit coupling or phonons, as the bare bands' conductivity masses, averaged over each edge's carriers at 300 K", "program": "The DFT code and BoltzTraP2 26.3.1", "known_error": "In our tests against HSE06 with spin–orbit coupling, r²SCAN's mean masses were 8% off for the electrons of 12 semiconductors and 13% off for the holes of nine, which were mostly too light."}, "notes": ["A carrier's mass is the harmonic mean over directions.", "The distance to the next band is the least at one k-point, among the states within 0.1 eV of the edge.", "Coordinates of k are in the reciprocal axes of the conventional cell.", "The remaining notes are on the crystal's structure and ground state.", "The gap in r²SCAN+rVV10 is typically 20 to 30% too narrow, by our tests."], "values": {"electron_mass_mₑ": 0.96, "electron_masses_by_direction_mₑ": {"along b": 0.42, "at 3° from a": 1.5, "at 3° from the normal to the ab plane": 16}, "electron_density_of_states_mass_mₑ": 2.2, "effective_density_of_conduction_states_at_300_K_per_cm3": 8.1e+19, "conduction_bottom_at": "zone-boundary point k = (0, 0, 0.5)", "distance_to_the_next_conduction_band_eV": 0.19, "hole_mass_mₑ": 1.0, "hole_masses_by_direction_mₑ": {"at 4° from [101]": 0.58, "along b": 0.95, "at 4° from [10−1]": 5.2}, "hole_density_of_states_mass_mₑ": 1.8, "effective_density_of_valence_states_at_300_K_per_cm3": 6.1e+19, "valence_top_at": "Γ", "distance_to_the_next_valence_band_eV": 0.0}, "structure": {"cell": {"a": 8.803, "b": 4.087, "c": 10.075, "beta": 109.71}, "sites": [["Rb", "2e", 0.2262, 0.25, 0.2503], ["Cd", "2e", 0.0833, 0.25, 0.6152], ["Sc", "2e", 0.6685, 0.25, 0.1261], ["Se", "2e", 0.12, 0.25, 0.8791], ["Se", "2e", 0.5268, 0.25, 0.8523], ["Se", "2e", 0.7613, 0.25, 0.4463]], "relaxed_in": "r²SCAN+rVV10", "starting_structure": "a calculated one from the Alexandria database"}, "ground_state": {"method": "r²SCAN+rVV10", "program": "dft", "energy_above_hull_meV_per_atom": 41, "magnetic_order": "none"}, "notes_on_the_results": {"notes": ["The conduction band comes within 0.02 eV of its bottom at Γ too."]}, "run_times": {"this_property": ["r²SCAN+rVV10 single point with band energies, 6 runs (12 atoms, 32 k-points): from 11 s (bands at 52 k-points) to 43 s (bands at 320 k-points) on 16 vCPUs (Intel Xeon), summing to 2.7 min.", "BoltzTraP2, band interpolation and Boltzmann transport (12 atoms, 6 bands, 819 irreducible k-points): 24 s on 4 vCPUs (Intel Xeon).", "Together these used 45 vCPU-minutes."]}}